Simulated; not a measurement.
{"reaction": "TaF4(NiPr2) → TaF4(NHiPr) + propene", "what": "Loss of an alkene from NiPr2 in (diisopropylamido)tetrafluorotantalum, in the gas", "ligands": {"NiPr2": "diisopropylamido", "NHiPr": "isopropylamido"}, "about": "Each species is calculated as one uncharged molecule in vacuum, in its lowest form found, whatever its form in a real solid, liquid or vapour. Molecules are chosen to fill series, and some have never been made.", "series": ["Loss of an alkene from X in TaF4X, in the gas"], "method": {"program": "The DFT code, in Gaussian basis sets, with all electrons and scalar relativity (X2C).", "structures": "Shapes, conformers and spins were searched with the learned potential OrbMol-v2. The lowest few of each spin were then relaxed in PBE0-D3(BJ), which also gave the harmonic vibrations. That used x2c-TZVPPall on C and H, and the energies' basis on other atoms.", "energies": "Single points on those structures, each with a search for lower electronic states, in x2c-TZVPPall (quadruple zeta from K on) with added diffuse functions, and with no counterpoise correction. Open shells are unrestricted, and so is a singlet where that lowers it. Each species has the spin that is lowest in ωB97M-V, which is the main method. ωB97M(2) is a double hybrid.", "CCSD(T)": "On restricted Hartree–Fock orbitals, in x2c-TZVPPall, plus MP2's change on going to x2c-QZVPPall with added diffuse functions. Hf to Hg instead have cc-pwCVTZ-PP and cc-pwCVQZ-PP, with core potentials. The valence is correlated, with any shells just under it, and the rest is frozen. It isn't extrapolated to a complete basis.", "thermal_terms": "An ideal gas at 1 bar, of rigid rotors with PBE0-D3(BJ)'s unscaled harmonic vibrations. The entropy of modes under about 100 cm⁻¹ is damped by Grimme's formula. Only one conformer counts, so entropies and free energies of floppy molecules are rough. All the methods share these terms, and the spin–orbit shift.", "charges_and_bond_orders": "Intrinsic charges and spin populations come from the DFT code's own form of intrinsic atomic orbitals, and bond orders are Wiberg–Mayer indices in similar orbitals.", "spin_orbit_coupling": "Its shift is that of self-consistent two-component PBE0, in a triple-zeta basis with spin–orbit core potentials on heavy atoms. A light degenerate radical has its first-order lowering instead, and a free F, Cl or Br atom has its hydride's shift plus that lowering (an atom's from the DFT code's built-in PBE atom)."}, "check_against_measurements": "This kind of step is unchecked, as the check had no such case. On 16 measured enthalpies of reductive elimination (of H2, CH4, SiH4 or a halogen, mostly from groups 13 and 14), ωB97M-V is off by a mean of 11 kJ/mol (3.7%), and passes the marks that were set beforehand.", "check_of_the_search": "Of 139 random reactions that were searched again, with 2.5 times the effort and other random starts, 0 of 263 species and 2 of 32 saddles came out over 4 kJ/mol lower. The largest fall in a barrier was 41 kJ/mol (13%). The reaction enthalpies moved by a mean of 0.1 kJ/mol (0.04%). That leaves out 1 whose repeat hadn't ended.", "products_less_reactants": {"enthalpy_at_298_K_kJ_per_mol": {"ωB97M-V": 66.7, "PBE0-D3(BJ)": 74.9, "r²SCAN-D4": 68.4, "ωB97M(2)": 72.5, "CCSD(T)": 67.2}, "agreement": "The 5 values agree on its sign. They span 8 kJ/mol, or 12% of ωB97M-V's.", "its_parts_kJ_per_mol": {"ωB97M-V electronic energy": 77.0, "spin–orbit shift": 0.3, "PBE0-D3(BJ) zero-point energy": -13.1, "heating to 298 K": 2.5}, "PBE0-D3(BJ)_entropy_at_298_K_J_per_mol_K": 188, "ωB97M-V_Gibbs_energy_at_1_bar_kJ_per_mol": {"298 K": 11, "500 K": -29, "700 K": -68}, "D3(BJ)_dispersion's_part_of_PBE0's_value_kJ_per_mol": 23.3}, "barrier": {"path": "One step, in the reactant's spin, in which a hydrogen moves from the alkyl group's second carbon to the ligand's donor atom, whose bond to that group breaks. No other mechanism was searched, and one may be faster.", "search": "It's the lowest found in 32 tries with the learned potential OrbMol-v2, refined in PBE0-D3(BJ). It was followed downhill to both sides in PBE0-D3(BJ) too.", "check_against_measurements": "This kind of step is unchecked, as the check had no such case. A check on 9 measured activation energies (of β-hydride elimination from alkyls of B, Al and Ga, and of the decay of SiH4, Si2H6 and GeH4) missed its marks, as only 5 gave a saddle in PBE0. With ωB97M-V added for such saddles, 9 of the same cases give one, and ωB97M-V is off by a mean of 10 kJ/mol (6.3%), and most on Si2H6, whose saddle lies under its products. Its changes between like molecules are 83% off, and too few are clear for a verdict.", "from_the_separate_reactants_to_the_saddle_without_tunnelling": {"enthalpy_at_298_K_kJ_per_mol": {"ωB97M-V": 245.7, "PBE0-D3(BJ)": 240.5, "r²SCAN-D4": 224.6, "ωB97M(2)": 245.7, "CCSD(T)": 249.8}, "agreement": "The 5 values agree on its sign. They span 25 kJ/mol, or 10% of ωB97M-V's.", "its_parts_kJ_per_mol": {"ωB97M-V electronic energy": 266.1, "spin–orbit shift": 0.2, "PBE0-D3(BJ) zero-point energy": -22.6, "heating to 298 K": 2.1}, "PBE0-D3(BJ)_entropy_at_298_K_J_per_mol_K": 15, "ωB97M-V_Gibbs_energy_at_1_bar_kJ_per_mol": {"298 K": 241, "500 K": 239, "700 K": 237}, "D3(BJ)_dispersion's_part_of_PBE0's_value_kJ_per_mol": 1.6}, "saddle_in_PBE0-D3(BJ)": {"imaginary_wavenumber_cm⁻¹": 814, "breaking": [{"bond": "C–H", "length_Å": 1.188, "order": 0.62}, {"bond": "N–C", "length_Å": 2.646, "order": 0.15}], "forming": [{"bond": "N–H", "length_Å": 1.774, "order": 0.13}], "moving_hydrogen's_intrinsic_charge_e": 0.3, "centre's_intrinsic_charge_e": 1.94, "atoms_Å": "Ta 0.000 0.000 0.000; F -0.949 -1.344 0.934; F 1.185 1.519 -0.103; F 1.550 -1.073 0.152; F -1.181 1.258 0.849; C -2.587 -1.213 -2.460; C -1.210 -0.687 -2.843; C -0.332 -1.798 -3.407; N -0.569 -0.060 -1.729; C -0.892 2.554 -1.977; C -2.276 2.553 -2.433; C 0.236 2.451 -2.806; H -3.091 -1.651 -3.323; H -2.488 -1.979 -1.688; H -3.216 -0.417 -2.059; H -1.340 0.060 -3.647; H -0.188 -2.576 -2.655; H 0.650 -1.413 -3.685; H -0.795 -2.247 -4.288; H -0.726 2.661 -0.908; H -2.397 2.176 -3.447; H -2.576 3.614 -2.431; H -2.931 2.046 -1.727; H 0.263 1.303 -2.502; H 0.085 2.527 -3.878; H 1.170 2.832 -2.405"}}, "rates": {"method": "Transition-state theory for this one path, with no tunnelling or recrossing. It's capped where the step or its reverse would outrun the collisions of hard spheres 5 Å across. It's the forward rate alone, in the high-pressure limit, so a small molecule at a reactor's pressure can be far slower, and a surface far faster. The rates aren't checked against measurements, and an error of 10 kJ/mol changes one 8-fold at 300 °C. The methods share their entropies, whose error can be tenfold too, and isn't in the spread.", "200 °C": {"log10_of_the_rate_per_s": {"ωB97M-V": -13.4, "PBE0-D3(BJ)": -12.8, "r²SCAN-D4": -11.1, "ωB97M(2)": -13.4, "CCSD(T)": -13.9}, "spread_across_methods_in_powers_of_ten": 2.8, "in_ωB97M-V": {"set_by": "the saddle", "ΔH_kJ_per_mol": 247, "log10_of_the_prefactor_of_exp(−ΔH/RT)_per_s": 13.8}}, "300 °C": {"log10_of_the_rate_per_s": {"ωB97M-V": -8.6, "PBE0-D3(BJ)": -8.2, "r²SCAN-D4": -6.7, "ωB97M(2)": -8.6, "CCSD(T)": -9.0}, "spread_across_methods_in_powers_of_ten": 2.3, "in_ωB97M-V": {"set_by": "the saddle", "ΔH_kJ_per_mol": 247, "log10_of_the_prefactor_of_exp(−ΔH/RT)_per_s": 13.9}}, "400 °C": {"log10_of_the_rate_per_s": {"ωB97M-V": -5.3, "PBE0-D3(BJ)": -4.8, "r²SCAN-D4": -3.6, "ωB97M(2)": -5.3, "CCSD(T)": -5.6}, "spread_across_methods_in_powers_of_ten": 2.0, "in_ωB97M-V": {"set_by": "the saddle", "ΔH_kJ_per_mol": 247, "log10_of_the_prefactor_of_exp(−ΔH/RT)_per_s": 13.9}}}, "species": [{"species": "TaF4(NiPr2)", "name": "(diisopropylamido)tetrafluorotantalum", "formula": "C6H14F4NTa", "spin": "singlet", "starts_relaxed": {"by the learned potential": 32, "by DFT, until clearly higher": 2}, "in_PBE0-D3(BJ)": {"bonds_to_the_centre": [{"ligand": "F", "count": 2, "distances_Å": {"Ta–F": 1.874}, "bond_order": 0.79, "relaxed_force_constant_N_per_m": 386, "ligand's_intrinsic_charge_e": -0.48}, {"ligand": "F", "count": 2, "distances_Å": {"Ta–F": 1.885}, "bond_order": 0.77, "relaxed_force_constant_N_per_m": 374, "ligand's_intrinsic_charge_e": -0.49}, {"ligand": "NiPr2", "count": 1, "distances_Å": {"Ta–N": 1.914}, "bond_order": 1.18, "relaxed_force_constant_N_per_m": 438, "ligand's_intrinsic_charge_e": -0.1}], "angles_degrees": {"F–Ta–F": [85, 86, 87, 88, 141, 158], "F–Ta–N": [101, 108, 111]}, "centre's_charge_e": {"intrinsic": 2.06, "Bader": 3.09}, "dipole_moment_D": 4.95, "highest_filled_level_eV": -7.76, "orbital_gap_eV": 6.15, "zero_point_energy_kJ_per_mol": 536.5, "entropy_at_298_K_J_per_mol_K": 534, "strongest_harmonic_infrared_bands_[cm⁻¹,km/mol]": [[634, 208], [658, 181], [690, 110], [981, 58], [1202, 76]], "atoms_Å": "Ta 0.000 0.000 0.000; F -1.351 -1.050 0.765; F 1.647 0.786 0.430; F 0.917 -1.632 -0.219; F -0.789 1.467 0.892; C -1.934 -1.415 -2.436; C -0.834 -0.479 -2.906; C 0.341 -1.253 -3.483; N -0.404 0.423 -1.823; C -0.270 1.863 -2.137; C -1.631 2.502 -2.362; C 0.697 2.116 -3.282; H -2.290 -2.019 -3.272; H -1.570 -2.102 -1.668; H -2.778 -0.860 -2.025; H -1.251 0.161 -3.688; H 0.775 -1.909 -2.727; H 1.123 -0.586 -3.844; H 0.006 -1.871 -4.319; H 0.163 2.337 -1.247; H -2.132 2.079 -3.235; H -1.517 3.574 -2.532; H -2.270 2.359 -1.490; H 1.675 1.682 -3.071; H 0.326 1.703 -4.221; H 0.823 3.191 -3.420"}}, {"species": "TaF4(NHiPr)", "name": "tetrafluoro(isopropylamido)tantalum", "formula": "C3H8F4NTa", "spin": "singlet", "starts_relaxed": {"by the learned potential": 32, "by DFT, until clearly higher": 2}, "in_PBE0-D3(BJ)": {"bonds_to_the_centre": [{"ligand": "F", "count": 2, "distances_Å": {"Ta–F": 1.88}, "bond_order": 0.79, "relaxed_force_constant_N_per_m": 426, "ligand's_intrinsic_charge_e": -0.48}, {"ligand": "F", "count": 2, "distances_Å": {"Ta–F": 1.864}, "bond_order": 0.79, "relaxed_force_constant_N_per_m": 445, "ligand's_intrinsic_charge_e": -0.48}, {"ligand": "NHiPr", "count": 1, "distances_Å": {"Ta–N": 1.933}, "bond_order": 1.15, "relaxed_force_constant_N_per_m": 423, "ligand's_intrinsic_charge_e": -0.18}], "angles_degrees": {"F–Ta–F": [91, 125, 177], "F–Ta–N": [88, 89, 117]}, "centre's_charge_e": {"intrinsic": 2.11, "Bader": 3.12}, "dipole_moment_D": 3.31, "highest_filled_level_eV": -8.16, "orbital_gap_eV": 6.07, "zero_point_energy_kJ_per_mol": 314.0, "entropy_at_298_K_J_per_mol_K": 458, "strongest_harmonic_infrared_bands_[cm⁻¹,km/mol]": [[573, 78], [638, 245], [678, 299], [1140, 100], [1417, 63]], "atoms_Å": "Ta 0.000 0.000 0.000; F -0.736 0.328 -1.698; F 0.633 -0.357 1.736; F 0.491 1.791 0.158; F 1.077 -1.349 -0.702; C -4.040 0.395 0.642; C -3.072 -0.567 -0.027; C -3.592 -1.994 -0.014; N -1.762 -0.498 0.621; H -4.194 0.122 1.689; H -3.662 1.417 0.607; H -5.011 0.368 0.144; H -2.924 -0.255 -1.062; H -4.556 -2.055 -0.522; H -2.895 -2.668 -0.514; H -3.731 -2.345 1.012; H -1.807 -0.774 1.596"}}, {"species": "propene", "name": "propene", "formula": "C3H6", "smiles": "C=CC", "spin": "singlet"}], "run_times": ["search over shapes, conformers and spins, with the learned potential OrbMol-v2, 3 runs (9 to 26 atoms): 18 to 350 s each on 4 vCPUs (AMD EPYC).", "PBE0-D3(BJ) relaxations and vibrations, in the DFT code (26 atoms): 480 s on 16 vCPUs (AMD EPYC).", "single points in four functionals, with PBE0's charges and bond orders, in the DFT code, 2 runs (26 atoms): 166 to 194 s each on 16 vCPUs (AMD EPYC).", "PBE0-D3(BJ) relaxations and vibrations, in the DFT code (17 atoms): 641 s on 8 vCPUs (AMD EPYC).", "single points in four functionals, with PBE0's charges and bond orders, in the DFT code (17 atoms): 198 s on 8 vCPUs (AMD EPYC).", "PBE0-D3(BJ) relaxations and vibrations, in the DFT code (9 atoms): 12 s on 4 vCPUs (AMD EPYC).", "single points in four functionals, with PBE0's charges and bond orders, in the DFT code (9 atoms): 27 s on 4 vCPUs (AMD EPYC).", "PBE0 single points without and with spin–orbit coupling, in the DFT code, 3 runs (17 to 26 atoms): 22 to 42 s each on 8 vCPUs (AMD EPYC).", "CCSD(T) in a triple-zeta basis, and MP2 in a quadruple-zeta one, in the DFT code, 2 runs (26 atoms): 61 to 65 s each on one H200.", "CCSD(T) in a triple-zeta basis, and MP2 in a quadruple-zeta one, in the DFT code (17 atoms): 437 s on 32 vCPUs (AMD EPYC).", "PBE0 single points without and with spin–orbit coupling, in the DFT code (9 atoms): 4 s on 4 vCPUs (AMD EPYC).", "CCSD(T) in a triple-zeta basis, and MP2 in a quadruple-zeta one, in the DFT code (9 atoms): 7 s on 8 vCPUs (AMD EPYC).", "search for the saddle point, with the learned potential OrbMol-v2 (26 atoms): 563 s on 4 vCPUs (AMD EPYC).", "PBE0-D3(BJ) saddle search and vibrations, in the DFT code (26 atoms): 1,082 s on 16 vCPUs (AMD EPYC)."]}